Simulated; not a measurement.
{"formula": "KScSn2Cl8", "space_group": "P-1", "property": "Bader charges", "method": {"name": "r²SCAN+rVV10, with Bader's analysis of the density", "program": "our DFT code", "known_error": "In our tests on over 100 crystals, our DFT code's and VASP's mean charges of an element differed by 0.01 e in the median, and by about 0.3 e at most, in perchlorates, where our DFT code's match a calculation with all the electrons."}, "notes": ["Sites are numbered by element in the order of the structure's list, and are given only where an element's atoms differ by 0.05 e or more.", "A Bader charge is not an oxidation state: in a salt it's usually smaller, and in an alloy it also counts how the atoms share the space.", "Our own script averages the atoms' charges, and gives any maximum of the density on a bond between two like atoms of a non-metal or metalloid to those atoms.", "The values leave out spin–orbit coupling.", "The remaining notes are on the crystal's structure and ground state.", "The gap of a halide in r²SCAN+rVV10 is typically 25 to 35% too narrow, by our tests."], "caution": "The crystal's structure or ground state is in some doubt; see the notes after the results.", "structure": {"cell": {"a": 6.003, "b": 6.923, "c": 8.051, "alpha": 92.63, "beta": 104.48, "gamma": 93.48}, "sites": [["K", "1a", 0, 0, 0], ["Sc", "1b", 0, 0, 0.5], ["Sn", "2i", 0.5309, 0.5751, 0.2669], ["Cl", "2i", 0.211, 0.2156, 0.3495], ["Cl", "2i", 0.1562, 0.7144, 0.3846], ["Cl", "2i", 0.3408, 0.0552, 0.7645], ["Cl", "2i", 0.2497, 0.6004, -0.0265]], "relaxed_in": "r²SCAN+rVV10", "starting_structure": "a calculated one from the Alexandria database"}, "values": {"mean_charges_e": {"K": 0.87, "Sc": 2.01, "Sn": 1.35, "Cl": -0.7}, "charges_of_unlike_sites_e": {"Cl1": -0.73, "Cl2": -0.71, "Cl3": -0.69, "Cl4": -0.66}, "mean_basin_volumes_Å3": {"K": 21.5, "Sc": 9.6, "Sn": 23.7, "Cl": 30.5}}, "ground_state": {"method": "r²SCAN+rVV10", "program": "our DFT code", "energy_above_hull_meV_per_atom": 32, "magnetic_order": "none"}, "notes_on_the_results": {"notes": ["The remaining notes are on the crystal's structure and ground state.", "The crystal's relaxation moved far from the starting structure."]}, "run_times": {"this_property": ["Our DFT code, r²SCAN+rVV10 single point with Bader charges (12 atoms, 120 k-points): 13 s on 16 vCPUs (Intel Xeon)."]}}